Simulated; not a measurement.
{"formula": "Sr11Al4Sn3", "space_group": "Fm-3m", "property": "relaxed structure and formation energy", "method": {"name": "r²SCAN", "program": "dft", "known_error": "On alloys and other crystals with few anions or none in our tests, it missed measured formation enthalpies by 0.05 eV per atom and volumes by 1.5% on average. Its competing phases and elements may have used one too. Put on one zero, their energies agreed within 0.13 meV per atom in nine of ten, but about one magnetic run in fifty ended in another state."}, "notes": ["A learned potential took the relaxation's first steps, and DFT finished it. No distortion of lower symmetry was looked for, except any that an order of spins or orbitals brings, so the crystal may be unstable against one.", "The values with spin–orbit coupling rest on a further run, with no atom moved and the spins started along c. All the others leave it out.", "The hull is built from a list of measured and predicted phases of these elements, in the same method. Most of those were relaxed by a learned potential and then loosely by DFT, which in a few left the potential's cell as it was.", "The states at the Fermi level are averaged over about 0.1 eV.", "A label such as Sr1 counts that element's sites, in the structure's order.", "Our list of phases has no other structure of this formula, so none was compared.", "r²SCAN puts grey tin, the reference for Sn, about 0.1 eV per atom too far below white tin, the metal (against the real difference in Mehl et al., arXiv:2010.07168). So a metal's formation energy can be about 0.1 eV too high for each Sn atom, as our fit to measured intermetallics also finds, with a wide scatter. That changes its energy above the hull only where elemental Sn is a competing phase.", "r²SCAN can give a metal moments that are too large, or that the real one lacks, and can choose the wrong order."], "caution": "Some of these results are doubtful; see the notes after them.", "structure": {"cell": {"a": 17.402}, "sites": [["Sr", "4a", 0, 0, 0], ["Sr", "4b", 0.5, 0.5, 0.5], ["Sr", "32f", 0.3711, 0.3711, 0.3711], ["Sr", "48h", 0, 0.1661, 0.1661], ["Al", "32f", 0.1949, 0.1949, 0.1949], ["Sn", "24e", 0.2834, 0, 0]], "relaxed_in": "r²SCAN", "before_relaxation": {"source": "a calculated one from the Materials Project", "space_group": "Fm-3m", "cell": {"a": 17.433}, "sites": [["Sr", "4a", 0, 0, 0], ["Sr", "4b", 0.5, 0.5, 0.5], ["Sr", "32f", 0.3709, 0.3709, 0.3709], ["Sr", "48h", 0, 0.1673, 0.1673], ["Al", "32f", 0.1946, 0.1946, 0.1946], ["Sn", "24e", 0.2826, 0, 0]]}}, "values": {"formation_energy_eV_per_atom": -0.482, "energy_above_hull_meV_per_atom": 11, "cohesive_energy_eV_per_atom": 2.92, "band_gap_eV": 0.0, "states_at_fermi_level_per_eV_per_atom": 0.23, "unenhanced_sommerfeld_coefficient_mJ_per_K2_per_mol_of_atoms": 0.55, "density_g_per_cm3": 3.6, "volume_Å3_per_atom": 36.59, "magnetic_order": "ferromagnetic", "kind_of_order_is_decided_in_this_method": false, "formation_energy_with_spin_orbit_eV_per_atom": -0.483, "band_gap_with_spin_orbit_eV": 0.0, "states_at_fermi_level_with_spin_orbit_per_eV_per_atom": 0.23, "dimensions_of_bonding": 3, "is_polar": false, "nearest_neighbours_Å": {"Al–Al": 2.71, "Sr–Al": 3.47, "Sr–Sn": 3.52, "Sr–Sr": 3.88}, "neighbours": {"Sr1": "12 Sr at 4.09 Å [cuboctahedron]", "Sr2": "6 Sn at 3.77 Å and 8 Sr at 3.88 Å", "Sr3": "3 Al at 3.47 Å, 3 Sn at 3.52 Å and 7 Sr (1 at 3.88 and 6 at 4.26 Å)", "Sr4": "2 Al at 3.47 Å, 2 Sn at 3.54 Å and 10 Sr (5 at 4.09, 1 at 4.13 and 4 at 4.26 Å)", "Al": "3 Al at 2.71 Å and 6 Sr at 3.47 Å", "Sn": "9 Sr (4 at 3.52, 4 at 3.54 and 1 at 3.77 Å)"}, "lowest_mixture_of_other_formulas": [{"formula": "Sr2Sn", "space_group": "Pnma", "share_of_atoms": 0.5, "formation_energy_eV_per_atom": -0.753, "structure_is_from": "the Materials Project"}, {"formula": "Sr8Al7", "space_group": "P2_13", "share_of_atoms": 0.476, "formation_energy_eV_per_atom": -0.244, "structure_is_from": "the Materials Project"}, {"formula": "Sr", "share_of_atoms": 0.024}], "energy_above_that_mixture_meV_per_atom": 11}, "notes_on_the_results": {"notes": ["The formation energy is relative to fcc Sr (ferromagnetic in r²SCAN, unlike the real metal; the moments lower it by about 8 meV per atom), fcc Al and grey Sn.", "The relaxed crystal is itself among the listed phases, one from the Materials Project, and the Materials Project or the COD lists a sample in its space group.", "The magnetic order is undecided, since the lowest states are too close to rank with confidence.", "A distortion to a lower symmetry strains the crystal by up to 0.3% and shifts atoms by up to 0.05 Å, which is averaged out in the structure that is given."]}, "run_times": {"relaxation_and_ground_state": ["The learned potential PET-MAD, first guess at the structure, which DFT may not use (36 atoms): 10 s on 4 vCPUs (AMD EPYC).", "r²SCAN single point, 2 runs (36 atoms): 25 s (3×3×3 k-mesh, light settings) and 62 s (2×2×2 k-mesh, spin-polarised) on 4 vCPUs (AMD EPYC).", "r²SCAN single point, 6 runs (spin-polarised): from 16 s (36 atoms, 3×3×3 k-mesh, light settings) to 87 s (36 atoms, 4×4×4 k-mesh) on 16 vCPUs (AMD EPYC), summing to 5.1 min.", "r²SCAN relaxation, 5 runs (spin-polarised): from 53 s (36 atoms, 4×4×4 k-mesh, 2 steps) to 2.9 min (72 atoms, 25 k-points, 7 steps) on 16 vCPUs (AMD EPYC), summing to 8.9 min.", "r²SCAN single point with band energies, 2 runs (36 atoms, 4×4×4 k-mesh, spin-polarised): 1.9 min (bands at 28 k-points) and 2.2 min (bands at 32 k-points) on 16 vCPUs (AMD EPYC).", "r²SCAN single point with density of states (36 atoms, 16 k-points, 128-point k-mesh for the density of states, spin-polarised): 43 s on 16 vCPUs (AMD EPYC).", "r²SCAN+SOC single point with density of states (36 atoms, 16 k-points, 128-point k-mesh for the density of states): 32 min on 16 vCPUs (AMD EPYC).", "Together these used 14 vCPU-hours."]}}